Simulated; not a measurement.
{"formula": "Y7IrBr12", "space_group": "R-3", "property": "Mössbauer parameters", "of": {"nucleus": "193Ir"}, "method": {"name": "r²SCAN+rVV10", "program": "dft", "known_error": "These runs use's own PAW data, which differ from the ground state's."}, "notes": ["Spin–orbit coupling is left out, which can move the gradients at and beside Ir. In our tests it moved some heavy elements' by next to nothing, and Bi's in Bi₂Se₃ by over half.", "The remaining notes are on the crystal's structure and ground state.", "The ground state's two gaps alone don't show whether spin–orbit coupling has inverted the bands."], "caution": "The crystal's structure or ground state is in some doubt; see the notes after the results.", "values": {"sites": {"Ir": {"isomer_shift_mm_per_s": 3.55, "quadrupole_splitting_mm_per_s": -0.19, "Vzz_1e21_V_per_m2": -1.21, "asymmetry": 0, "Vzz_axis": "along c"}}}, "structure": {"cell": {"a": 14.585, "c": 10.135}, "sites": [["Y", "3a", 0, 0, 0], ["Y", "18f", 0.0448, 0.1675, 0.3516], ["Ir", "3b", 0, 0, 0.5], ["Br", "18f", 0.018, 0.5871, 0.1596], ["Br", "18f", 0.0485, 0.1776, 0.8429]], "relaxed_in": "r²SCAN+rVV10", "starting_structure": "a guess, made by putting other elements into a known structure and scaling its cell"}, "ground_state": {"method": "r²SCAN+rVV10", "program": "dft", "energy_above_hull_meV_per_atom": 3, "magnetic_order": "none"}, "notes_on_the_results": {"notes": ["The parameters are for atoms at rest. Velocities are for the γ ray of 73 keV. The splitting has the sign of eQVzz, for the ground level's tabulated quadrupole moment Q of +751 mb (Stone, IAEA, INDC(NDS)-0833, 2021).", "By Löwdin's projections in the DFT code, Ir's d orbitals hold 7.82 electrons, and dxy + dx²−y² − (dxz + dyz)/2 − dz² is 0.00, with z along the axis of Vzz. These counts move charge from anions to cations, so they compare only between sites with like neighbours, and to about 0.03 electron. A positive imbalance makes Vzz more positive, but uneven p orbitals, which aren't counted, often outweigh it.", "The isomer shift is against Ir metal, from the density at the nucleus by a straight line that is fitted to the measured shifts of 7 sites. So few sites make the known error itself unsure, and five of them are complex ions, which we calculated in salts of our own choice.", "The remaining notes are on the crystal's structure and ground state.", "In r²SCAN+rVV10, a gap as narrow as this crystal's is often half the real one, or less."]}, "run_times": {"this_property": ["r²SCAN+rVV10 single point with electric field gradients (20 atoms, 4×4×4 k-mesh): 23 s on 4 vCPUs (Intel Xeon).", "r²SCAN+rVV10 single point (20 atoms, 4×4×4 k-mesh): 26 s on 16 vCPUs (Intel Xeon).", "Together these used 8.5 vCPU-minutes."]}}